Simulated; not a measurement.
{"formula": "CaMg14VO16", "space_group": "P4/mmm", "property": "electric field gradients and quadrupole couplings", "method": {"name": "r²SCAN+U (U = 1 eV on V)", "program": "dft", "known_error": "In our tests on 74 crystals, none a known magnet or with a U, 83 quadrupole couplings lay typically 10% from the measured ones, but small ones can be far off, and in four salts with nearly degenerate d orbitals Fe's Mössbauer splittings were mostly 1.6 to 3 times too large."}, "notes": ["The gradients are for atoms at rest. Vzz is the tensor's principal value of largest size. A coupling is the size of eQVzz/h, for the isotope's tabulated quadrupole moment Q (Stone, IAEA, INDC(NDS)-0833, 2021). A site's number counts its element's sites in the structure's order.", "The gradients are those of the magnetic state, whose order, uneven filling of the orbitals or slight distortion can give a site a gradient or an asymmetry that the structure's symmetry forbids. Where it makes a site's atoms differ, the largest is given. An NQR line leaves out the hyperfine field of that order, which would split it.", "The remaining notes are on the crystal's structure and ground state.", "In our tests on oxides, the gap in r²SCAN with a U missed measured ones by 0.5 eV on average, and was about as often too wide as too narrow.", "r²SCAN+U can choose the wrong magnetic order, or give one to a crystal that really has none."], "caution": "The crystal's structure or ground state is in some doubt; see the notes after the results.", "values": {"sites": {"Ca": {"Vzz_1e21_V_per_m2": -3.97, "asymmetry": 0.0, "isotope": "43Ca", "quadrupole_coupling_size_MHz": 3.91, "highest_NQR_line_MHz": 0.838}, "Mg1": {"Vzz_1e21_V_per_m2": -1.72, "asymmetry": 0.16, "isotope": "25Mg", "quadrupole_coupling_size_MHz": 8.26, "highest_NQR_line_MHz": 2.47}, "Mg2": {"Vzz_1e21_V_per_m2": -0.32, "asymmetry": 0.2, "isotope": "25Mg", "quadrupole_coupling_size_MHz": 1.54, "highest_NQR_line_MHz": 0.459}, "Mg3": {"Vzz_1e21_V_per_m2": -0.136, "asymmetry": 0.46, "isotope": "25Mg", "quadrupole_coupling_size_MHz": 0.656, "highest_NQR_line_MHz": 0.19}, "Mg4": {"Vzz_1e21_V_per_m2": 0.142, "asymmetry": 0.55, "isotope": "25Mg", "quadrupole_coupling_size_MHz": 0.682, "highest_NQR_line_MHz": 0.194}, "V": {"Vzz_1e21_V_per_m2": 0.147, "asymmetry": 0.04, "Vzz_axis": "along c (towards a neighbouring O)", "isotope": "51V", "quadrupole_coupling_size_MHz": 0.184, "highest_NQR_line_MHz": 0.039}, "O1": {"Vzz_1e21_V_per_m2": -6.08, "asymmetry": 0.0, "isotope": "17O", "quadrupole_coupling_size_MHz": 3.77, "highest_NQR_line_MHz": 1.13}, "O2": {"Vzz_1e21_V_per_m2": 1.73, "asymmetry": 0.0, "isotope": "17O", "quadrupole_coupling_size_MHz": 1.07, "highest_NQR_line_MHz": 0.321}, "O3": {"Vzz_1e21_V_per_m2": 0.65, "asymmetry": 0.38, "isotope": "17O", "quadrupole_coupling_size_MHz": 0.401, "highest_NQR_line_MHz": 0.117}, "O4": {"Vzz_1e21_V_per_m2": -0.133, "asymmetry": 0.08, "isotope": "17O", "quadrupole_coupling_size_MHz": 0.082, "highest_NQR_line_MHz": 0.025}, "O5": {"Vzz_1e21_V_per_m2": -2.74, "asymmetry": 0.1, "isotope": "17O", "quadrupole_coupling_size_MHz": 1.7, "highest_NQR_line_MHz": 0.509}, "O6": {"Vzz_1e21_V_per_m2": 0.66, "asymmetry": 0.76, "isotope": "17O", "quadrupole_coupling_size_MHz": 0.41, "highest_NQR_line_MHz": 0.113}}}, "structure": {"cell": {"a": 8.511, "c": 4.276}, "sites": [["Ca", "1a", 0, 0, 0], ["Mg", "2f", 0, 0.5, 0], ["Mg", "4j", 0.2529, 0.2529, 0], ["Mg", "4m", 0.2559, 0, 0.5], ["Mg", "4o", 0.2497, 0.5, 0.5], ["V", "1c", 0.5, 0.5, 0], ["O", "1b", 0, 0, 0.5], ["O", "1d", 0.5, 0.5, 0.5], ["O", "2e", 0, 0.5, 0.5], ["O", "4k", 0.2504, 0.2504, 0.5], ["O", "4l", 0.2633, 0, 0], ["O", "4n", 0.2475, 0.5, 0]], "relaxed_in": "r²SCAN+U (U = 1 eV on V)", "starting_structure": "a calculated one from the Materials Project"}, "ground_state": {"method": "r²SCAN+U", "program": "dft", "energy_above_hull_meV_per_atom": 43, "magnetic_order": "antiferromagnetic"}, "notes_on_the_results": {"notes": ["By Löwdin's projections, V's d orbitals hold 3.71 electrons, and dxy + dx²−y² − (dxz + dyz)/2 − dz² is 0.00, with z along the axis of Vzz. These counts move charge from anions to cations, so they compare only between sites with like neighbours, and to about 0.03 electron. A positive imbalance makes Vzz more positive, but uneven p orbitals, which aren't counted, often outweigh it.", "The remaining notes are on the crystal's structure and ground state.", "The lowest calculated mixture of competing phases rests on the fitted energy of V, with which that metal's compounds are usually off by 0.1 eV for each of its atoms, and seldom by over 0.3. Alloys and other metal-rich compounds of V are left out in r²SCAN+U, and one of them might lower the mixture."]}, "run_times": {"this_property": ["r²SCAN+U single point with electric field gradients (64 atoms, 72 k-points, spin-polarised): 45 s on 16 vCPUs (AMD EPYC).", "r²SCAN+U single point (64 atoms, 72 k-points, spin-polarised): 55 s on 16 vCPUs (AMD EPYC).", "Together these used 27 vCPU-minutes."]}}